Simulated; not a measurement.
{"formula": "Ti3ON3", "space_group": "I-43m", "property": "band gap", "method": {"name": "HSE06, without phonons or spin–orbit coupling", "program": "dft", "known_error": "In our tests HSE06 closed several narrow gaps, of up to 0.3 eV, and an optical one of 0.75 eV. A zero can also be false where the real crystal has a lower symmetry."}, "notes": ["The calculation keeps the crystal's symmetry, so it could miss a gap that needs orbitals or charges to order, or atoms to pair."], "values": {"band_gap_eV": 0.0}, "structure": {"cell": {"a": 8.417}, "sites": [["Ti", "24g", 0.1215, 0.1215, 0.3714], ["O", "8c", 0.1445, 0.1445, 0.1445], ["N", "24g", 0.1233, 0.1233, 0.6137]], "relaxed_in": "r²SCAN", "starting_structure": "a calculated one from the Alexandria database"}, "ground_state": {"method": "r²SCAN", "program": "dft", "energy_above_hull_meV_per_atom": 58, "band_gap_eV": 0.0, "magnetic_order": "none"}, "notes_on_the_results": {"notes": ["The remaining notes are on the crystal's structure and ground state.", "The ground state's Fermi level lies about 1.4 eV above a gap of about 0.4 eV, with 4 electrons between them for every 28 atoms."]}, "run_times": {"this_property": ["HSE06 single point with band energies (28 atoms, 4×4×4 k-mesh, bands at 1 k-point): 72 s on 16 vCPUs (AMD EPYC).", "HSE06 single point (28 atoms, 4×4×4 k-mesh): 47 s on 16 vCPUs (AMD EPYC).", "Together these used 32 vCPU-minutes."]}}